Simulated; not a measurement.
{"formula": "Ba3BiZr2O9", "space_group": "P-3m1", "property": "orbital make-up of the electronic states", "method": {"name": "r²SCAN, with Löwdin's projections of the states", "program": "our DFT code", "known_error": "In our tests on 61 crystals, our DFT code and VASP agreed within 0.05 eV on a centre and 1 point on a share nine times in ten, but another choice of orbitals often changes a share by 10 to 60% of itself, and typically moves a centre by 0.1 eV, or by 0.3 for an early metal's d and 0.7 for a metal's p."}, "notes": ["Our DFT code projects the states on free atoms' orbitals, made orthogonal by Löwdin's method, and our own script averages over energy, so counts and shares are approximate.", "A shell's centre is the mean energy of the middle 80% of its filled states, over all its element's atoms, and its marks are the means around their 10% and 90% points. Its count includes its share of the bonds, so a formally empty shell has one too.", "What a shell has below the lowest energy that is counted, as in the 2s bands of N, O and F, is left out, so its count can be short.", "Energies are from the Fermi level, and states are counted down to −12 eV, or −17 for Ba 5p and Bi 6s. A shell may have gaps between its marks, so its centre is a mean and needn't be a level. Weight in a distant band can pull a mark far out, and the centre too.", "Densities of states are of both spins, and are converged to about 5%, except beside narrow peaks and in dips. Those at the Fermi level are averaged over about 0.1 eV, so beside a steep edge they take in its tail.", "The rest of the states lies in shells that aren't named, such as most elements' outer s, or in no orbital, as between the atoms. Most metals' empty p shells aren't projected on, so their neighbours' counts and shares take in part of that weight.", "The empty d shell of Ba is projected on for the shares, and not for the counts.", "The d shell of Ba is wide enough to take in part of the neighbours' states, so its weight at the Fermi level can be too high.", "These states are calculated without spin–orbit coupling, which would split Ba 5p and Bi 6p.", "The remaining notes are on the crystal's structure and ground state.", "Without a U, r²SCAN can turn an insulating oxide or halide with moments into a metal.", "r²SCAN can give a metal moments that are too large, or that the real one lacks, and can choose the wrong order."], "caution": "The crystal's structure or ground state is in some doubt; see the notes after the results.", "structure": {"cell": {"a": 6.028, "c": 7.392}, "sites": [["Ba", "1a", 0, 0, 0], ["Ba", "2d", "1/3", "2/3", 0.3347], ["Bi", "1b", 0, 0, 0.5], ["Zr", "2d", "1/3", "2/3", 0.8399], ["O", "3e", 0.5, 0, 0], ["O", "6i", 0.1718, 0.8282, 0.6746]], "relaxed_in": "r²SCAN", "starting_structure": "a calculated one from the Alexandria database"}, "values": {"filled_shells": {"Ba 5p": {"electrons_per_atom": 5.9, "centre_eV": -12.61, "lower_mark_eV": -12.8, "upper_mark_eV": -12.2}, "Bi 6s": {"electrons_per_atom": 1.4, "centre_eV": -9.04, "lower_mark_eV": -10.6, "upper_mark_eV": -0.3}, "Bi 6p": {"electrons_per_atom": 1.2, "centre_eV": -5.45, "lower_mark_eV": -5.9, "upper_mark_eV": -3.7}, "Zr 4d": {"electrons_per_atom": 1.8, "centre_eV": -4.41, "lower_mark_eV": -5.7, "upper_mark_eV": -3.3}, "O 2p": {"electrons_per_atom": 5.1, "centre_eV": -3.39, "lower_mark_eV": -5.2, "upper_mark_eV": -2.2}}, "states_at_the_fermi_level_per_eV_per_atom": 0.026, "mean_states_per_eV_per_atom_in_ranges_from_the_fermi_level": {"−1.5 to 0 eV": 0.044, "−0.3 to 0 eV": 0.13, "0 to 0.3 eV": 0.097, "0 to 1.5 eV": 0.044}, "shares_at_the_fermi_level_percent": {"O 2p": 60, "Bi 6s": 27, "Zr 4d": 6, "the rest": 8}, "states_at_the_fermi_level_per_eV_per_atom_of_its_element": {"Ba 5d": 0.0, "Bi 6s": 0.1, "Bi 6p": 0.0, "Zr 4d": 0.012, "O 2p": 0.026}}, "ground_state": {"method": "r²SCAN", "program": "our DFT code", "energy_above_hull_meV_per_atom": 50, "magnetic_order": "ferromagnetic", "kind_of_order_is_decided_in_this_method": false}, "notes_on_the_results": {"notes": ["Within 1.5 eV of the Fermi level the density of states, per eV and atom and averaged over about 0.1 eV, is highest (0.21) at −0.30 eV. It stays above half of that from −0.42 to −0.12 eV. Within 1.5 eV of the Fermi level it is lowest (0.000) at the upper end of that range.", "The remaining notes are on the crystal's structure and ground state.", "The magnetic order is undecided, since a rougher run with opposed spins, which are slight within the atomic spheres, ended near or below parallel spins and wasn't followed up.", "By the formula's charges, its Bi has a partly filled s shell, so in the real crystal those ions may split into two valences, and have no moments. In our tests the lowest forms of BaBiO₃, SrBiO₃ and BiO₂ had two Bi sites and no moments."]}, "run_times": {"this_property": ["Our DFT code, r²SCAN single point with density of states, 2 runs (15 atoms, 245 k-points, 1,521-point k-mesh for the density of states, spin-polarised): 47 to 51 s each on 16 vCPUs (AMD EPYC).", "Of these, the runs added for the analysis of the shells (methods run: r²SCAN) used 14 vCPU-minutes.", "Of these, the runs added for the analysis of the Fermi level (methods run: r²SCAN) used 13 vCPU-minutes.", "A calculation may also rest on runs that weren't added for it."]}}